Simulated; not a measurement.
{"formula": "Na3Bi2SbS6", "space_group": "C2/m", "property": "spin–orbit splittings at the band edges", "method": {"name": "r²SCAN with spin–orbit coupling", "program": "dft", "known_error": "In our tests on 11 semiconductors with no atom heavier than tellurium, r²SCAN's split-off energies were typically 5% under the measured ones (in Carrier and Wei, arXiv:cond-mat/0403409), while its gaps are usually too narrow, and its spin splittings have had only one test against measurement (Sakano et al., arXiv:1205.3005)."}, "notes": ["The bands, and so the gap, were made self-consistent with spin–orbit coupling, with no atom moved.", "The crystal has an inversion, which with time reversal keeps every level twofold, so no band's spins are split.", "Coordinates of k are in the reciprocal axes of the conventional cell.", "The remaining notes are on the crystal's structure and ground state.", "Without spin–orbit coupling, the gap in r²SCAN of a compound of Pb, Bi or Po can be far wider than the real one, as it is in PbTe and Bi₂Te₃.", "With spin–orbit coupling a gap in r²SCAN is usually too narrow, so it needn't be nearer the real one than the gap without."], "structure": {"cell": {"a": 17.78, "b": 4.017, "c": 8.183, "beta": 104.77}, "sites": [["Na", "2a", 0, 0, 0], ["Na", "4i", 0.3332, 0, 0.6672], ["Bi", "4i", 0.3344, 0, 0.1686], ["Sb", "2c", 0, 0, 0.5], ["S", "4i", 0.1616, 0, 0.5858], ["S", "4i", 0.1683, 0, 0.0771], ["S", "4i", 0.498, 0, 0.2628]], "relaxed_in": "r²SCAN", "starting_structure": "a calculated one from the Alexandria database"}, "values": {"r²SCAN_gap_without_the_coupling_eV": 1.34, "r²SCAN_gap_with_the_coupling_eV": 0.94, "valence_top_at": "near k = (1, 0.22, −0.5)", "conduction_bottom_at": "zone-boundary point k = (1, 0, −0.5)", "valence_spin_splitting_meV": 0, "valence_spin_splitting_coefficient_α_eV_Å": 0, "conduction_spin_splitting_meV": 0, "conduction_spin_splitting_coefficient_α_eV_Å": 0}, "ground_state": {"method": "r²SCAN", "program": "dft", "energy_above_hull_meV_per_atom": 22, "magnetic_order": "none"}, "notes_on_the_results": {"notes": ["Without the coupling, neither edge is a threefold level that lies clear of the other bands, so no split-off energy is given."]}, "run_times": {"this_property": ["r²SCAN+SOC single point with band energies (12 atoms, 36 k-points, with a search for the band edges over many further k-points): 8 s on 16 vCPUs (Intel Xeon)."]}}